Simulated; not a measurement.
{"formula": "Rb2NbBr4Cl2", "space_group": "I4/mmm", "property": "relaxed structure and formation energy", "method": {"name": "r²SCAN+rVV10", "program": "dft"}, "notes": ["A learned potential took the relaxation's first steps, and DFT finished it. No distortion of lower symmetry was looked for, except any that an order of spins or orbitals brings, so the crystal may be unstable against one.", "The hull is built from a list of measured and predicted phases of these elements, in the same method. Most of those were relaxed by a learned potential and then loosely by DFT, which in a few left the potential's cell as it was.", "In our tests the cohesive energies of 22 transition metals missed by 0.4 eV per atom on average, and a compound carries its elements' errors in proportion.", "The formation energy is relative to bcc Rb, bcc Nb, solid Br₂ and Cl₂ molecules.", "Our list of phases has no other structure of this formula, so none was compared.", "Its gap is called direct or indirect in the zone of the magnetic cell, which is twice as large as the crystal's primitive cell and folds its bands.", "Without a U, the gap in r²SCAN+rVV10 of a compound with moments on an open d shell can be several times too narrow.", "r²SCAN+rVV10 can choose the wrong magnetic order, or give one to a crystal that really has none."], "structure": {"cell": {"a": 7.587, "c": 9.614}, "sites": [["Rb", "4d", 0, 0.5, 0.25], ["Nb", "2a", 0, 0, 0], ["Br", "8h", 0.2432, 0.2432, 0], ["Cl", "4e", 0, 0, 0.2462]], "relaxed_in": "r²SCAN+rVV10", "before_relaxation": {"source": "a calculated one from the Alexandria database", "space_group": "I4/mmm", "cell": {"a": 7.771, "c": 10.208}, "sites": [["Rb", "4d", 0, 0.5, 0.25], ["Nb", "2a", 0, 0, 0], ["Br", "8h", 0.2385, 0.2385, 0], ["Cl", "4e", 0, 0, 0.2353]]}}, "values": {"formation_energy_eV_per_atom": -1.696, "energy_above_hull_meV_per_atom": 0, "cohesive_energy_eV_per_atom": 3.58, "band_gap_eV": 0.52, "gap_is_direct": true, "least_direct_gap_eV": 0.52, "density_g_per_cm3": 3.93, "volume_Å3_per_atom": 30.75, "magnetic_order": "antiferromagnetic", "kind_of_order_is_decided_in_this_method": true, "net_moment_μB_per_formula_unit": 0.0, "dimensions_of_bonding": 3, "is_polar": false, "nearest_neighbours_Å": {"Nb–Cl": 2.37, "Nb–Br": 2.61, "Rb–Br": 3.6}, "neighbours": {"Rb": "8 Br at 3.60 Å and 4 Cl at 3.79 Å [RbBr₈Cl₄ cuboctahedron]", "Nb": "2 Cl at 2.37 Å (180° apart) and 4 Br at 2.61 Å [NbCl₂Br₄ octahedron]", "Br": "1 Nb at 2.61 Å and 4 Rb at 3.60 Å", "Cl": "1 Nb at 2.37 Å and 4 Rb at 3.79 Å"}, "lowest_mixture_of_other_formulas": [{"formula": "Rb2NbBr6", "space_group": "I4/mmm", "share_of_atoms": 0.667, "formation_energy_eV_per_atom": -1.533, "structure_is_by_analogy": true}, {"formula": "Rb2NbCl6", "space_group": "Fm-3m", "share_of_atoms": 0.333, "formation_energy_eV_per_atom": -2.006, "structure_is_from": "the Materials Project"}], "energy_above_that_mixture_meV_per_atom": -6}, "notes_on_the_results": {"on_the_method": {"known_error": "On compounds with a large volume per atom in our tests, it missed measured formation enthalpies by 0.06 eV per atom and volumes by 1.7% on average. Its competing phases and elements may have used any of our builds. Put on one zero, their energies agreed within 0.13 meV per atom in nine of ten, but about one magnetic run in fifty ended in another state."}}, "run_times": {"relaxation_and_ground_state": ["The learned potential PET-MAD, first guess at the structure, which DFT may not use (9 atoms): 14 s on 4 vCPUs (AMD EPYC).", "r²SCAN+rVV10 single point, 7 runs: from 6 s (9 atoms, 75 k-points, light settings) to 27 s (9 atoms, 144 k-points, spin-polarised) on 4 vCPUs (Intel Xeon), summing to 1.7 min.", "r²SCAN+rVV10 single point, 3 runs (spin-polarised): from 7 s (9 atoms, 6×6×6 k-mesh) to 12 s (18 atoms, 72 k-points) on 16 vCPUs (Intel Xeon), summing to 31 s.", "r²SCAN+rVV10 relaxation (9 atoms, 75 k-points, spin-polarised, 6 steps): 16 s on 16 vCPUs (Intel Xeon).", "r²SCAN+rVV10 single point with band energies, 2 runs (18 atoms, 72 k-points, spin-polarised): 22 s (bands at 23 k-points) and 38 s (bands at 70 k-points) on 16 vCPUs (Intel Xeon).", "Together these used 36 vCPU-minutes."]}}